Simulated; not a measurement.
{"formula": "C14H10ClN3S2", "space_group": "P2_1", "property": "orbital make-up of the electronic states", "method": {"name": "r²SCAN+rVV10, with Löwdin's projections of the states", "program": "our DFT code", "known_error": "In our tests on 61 crystals, our DFT code and VASP agreed within 0.05 eV on a centre and 1 point on a share nine times in ten, but another choice of orbitals often changes a share by 10 to 60% of itself, and typically moves a centre by 0.1 eV, or by 0.3 for an early metal's d and 0.7 for a metal's p."}, "notes": ["Our DFT code projects the states on free atoms' orbitals, made orthogonal by Löwdin's method, and our own script averages over energy, so counts and shares are approximate.", "A shell's centre is the mean energy of the middle 80% of its filled states, over all its element's atoms, and its marks are the means around their 10% and 90% points. Its count includes its share of the bonds, so a formally empty shell has one too.", "What a shell has below the lowest energy that is counted, as in the 2s bands of N, O and F, is left out, so its count can be short.", "Energies are from the valence-band top, and states are counted down to −12 eV. A shell may have gaps between its marks, so its centre is a mean and needn't be a level. Weight in a distant band can pull a mark far out, and the centre too.", "The shares of the highest filled and the lowest empty state are means over any states that are degenerate with them. Those within 0.3 eV can differ, since a flatter band nearby can outweigh that state.", "The rest of the states lies in shells that aren't named, such as most elements' outer s, or in no orbital, as between the atoms.", "The remaining notes are on the crystal's structure and ground state.", "In a crystal of molecules, the gap in r²SCAN+rVV10 was typically 35 to 45% narrower than by G₀W₀ in our tests."], "structure": {"cell": {"a": 5.589, "b": 9.035, "c": 13.272, "beta": 95.84}, "sites": [["C", "2a", -0.0082, 0, 0.0274], ["C", "2a", 0.0665, 0.5189, 0.0759], ["C", "2a", 0.0502, 0.8811, 0.2433], ["C", "2a", 0.0692, 0.9505, 0.8554], ["C", "2a", 0.1854, 0.9118, 0.0651], ["C", "2a", 0.2542, 0.8961, 0.1768], ["C", "2a", 0.2647, 0.8639, 0.8908], ["C", "2a", 0.2708, 0.6948, 0.6029], ["C", "2a", 0.3152, 0.1619, 0.5688], ["C", "2a", 0.3215, 0.8458, -0.0056], ["C", "2a", 0.3614, 0.5221, 0.398], ["C", "2a", 0.3946, 0.0316, 0.3483], ["C", "2a", 0.4607, 0.6036, 0.578], ["C", "2a", 0.4705, 0.5496, 0.3122], ["H", "2a", -0.0321, 0.7713, 0.2386], ["H", "2a", 0.0282, 0.9649, 0.7744], ["H", "2a", 0.0896, 0.4644, 0.7731], ["H", "2a", 0.1142, 0.556, 0.9202], ["H", "2a", 0.2192, 0.5872, 0.102], ["H", "2a", 0.1802, 0.2254, 0.5235], ["H", "2a", 0.2028, 0.4601, 0.4116], ["H", "2a", 0.3738, 0.8111, 0.8385], ["H", "2a", 0.381, 0.8051, 0.1923], ["H", "2a", 0.419, 0.5091, 0.2367], ["N", "2a", 0.1117, 0.7684, 0.6229], ["N", "2a", 0.3288, 0.1367, 0.6665], ["N", "2a", 0.4979, 0.0936, 0.5255], ["S", "2a", 0.1763, 0.9048, 0.374], ["S", "2a", 0.4189, 0.0645, 0.2213], ["Cl", "2a", 0.4286, 0.238, 0.9658]], "relaxed_in": "r²SCAN+rVV10", "starting_structure": "a measured one from the Crystallography Open Database"}, "values": {"filled_shells": {"C 2p": {"electrons_per_atom": 2.7, "centre_eV": -5.08, "lower_mark_eV": -9.7, "upper_mark_eV": -0.9}, "H 1s": {"electrons_per_atom": 0.7, "centre_eV": -6.09, "lower_mark_eV": -9.9, "upper_mark_eV": -3.3}, "N 2p": {"electrons_per_atom": 3.4, "centre_eV": -3.93, "lower_mark_eV": -9.2, "upper_mark_eV": -1.2}, "S 3p": {"electrons_per_atom": 3.9, "centre_eV": -3.11, "lower_mark_eV": -7.1, "upper_mark_eV": -0.5}, "Cl 3p": {"electrons_per_atom": 5.0, "centre_eV": -3.39, "lower_mark_eV": -6.6, "upper_mark_eV": -1.4}}, "shares_within_0.3_eV_of_the_valence_band_top_percent": {"C 2p": 50, "S 3p": 31, "N 2p": 16, "H 1s": 1, "the rest": 2}, "shares_within_0.3_eV_of_the_conduction_band_bottom_percent": {"C 2p": 63, "S 3p": 15, "N 2p": 14, "the rest": 8}, "shares_of_the_highest_filled_state_percent": {"C 2p": 52, "S 3p": 29, "N 2p": 15, "H 1s": 1, "the rest": 2}, "shares_of_the_lowest_empty_state_percent": {"C 2p": 62, "S 3p": 16, "N 2p": 13, "the rest": 8}}, "ground_state": {"method": "r²SCAN+rVV10", "program": "our DFT code", "energy_above_hull_meV_per_atom": 318, "magnetic_order": "none"}, "notes_on_the_results": {"notes": ["The remaining notes are on the crystal's structure and ground state.", "Its volume ends 6% smaller than in the measured structure from which it began. The calculation leaves out thermal and zero-point expansion."]}, "run_times": {"this_property": ["Our DFT code, r²SCAN+rVV10 single point with density of states (60 atoms, 45 k-points, 300-point k-mesh for the density of states): 2.6 min on 16 vCPUs (AMD EPYC)."]}}